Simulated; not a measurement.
{"property": "core-level binding energies and their shifts (XPS)", "surface": "bare GaN(10-10)", "species": "SiMe3(NMe2) ((dimethylamino)trimethylsilane), after a reaction on the surface. It is split into C4H12NSi (bonded to the surface's Ga and N) and CH3 (bonded to the surface's Ga). Within the adsorbate 1 Si–C bond opened.", "structure_from": "r²SCAN+rVV10 in our DFT code relaxed it, after a search with a learned potential. That search was for the whole adsorbate and met this product on the way, so other products may lie lower, and the barrier to it wasn't calculated. In that functional it lies at -3.62 eV from the clean slab and the free adsorbate.", "series": ["Core levels of the products of the adsorption of trimethylsilyl compounds, Me3SiX, on bare GaN(10-10), changing the group X", "Core levels of the products of the adsorption of SiMe3(NMe2) on the bare nonpolar faces of hexagonal semiconductors, changing the compound", "Core levels of the products of the adsorption of SiMe3(NMe2) on GaN(10-10), changing how the surface is ended"], "slab": "The slab was cut from the bulk crystal, with 4 bilayers and a bare, relaxed back. The lowest 2 are held. Here its cell has 48 Ga, 49 N, Si, 5 C and 15 H in all, on 0.99 nm², which makes 1.01 of the added species per nm².", "definition": "A binding energy is the energy that takes one electron out of that atom's core shell, with the other electrons relaxed and the nuclei held, as in the main line of an X-ray photoelectron spectrum (XPS). It counts from the clean face's vacuum level, with the substrate's own lines held where they are on the clean face, as spectra are aligned in practice. A measured spectrum counts from the sample's Fermi level, and so lies several eV lower, so it's the distances between the lines here, the substrate's included, that compare with one. A shift is this line less the other, so that a positive one is a higher binding energy. Its initial-state part is the change in the depth of the shell's Kohn–Sham level without a hole, and its final-state part is the rest, which is negative where the hole is better screened. Satellites, multiplets and vibrations are left out.", "method": "Plane-wave PAW DFT in VASP 6.6.1, in r²SCAN, HSE06 and PBEsol, all on that one structure, with a cutoff of 450 eV, real-space projectors, Gaussian smearing of 0.05 eV, the Γ point, and the Coulomb kernel cut off across the vacuum. The PAW files are Ga_d, N_GW, Si_GW, C and H. Each energy is the difference of two self-consistent total energies, with and without the hole (ΔSCF). The hole is spherical and has no spin, and the rest of the core is frozen. The runs have no spin. The electron leaves the slab. Our own classical correction turns the thin slab, with a hole in every cell, into a thick solid with one hole. It treats the hole as a charge in a layered dielectric (after Komsa and Pasquarello, Phys. Rev. Lett. 110, 095505, 2013), whose permittivity is the slab's own answer to a field in r²SCAN. With a hole the bands' fillings are held, with few or no empty bands, so VASP's warnings of too few bands and of their order are expected. The energy is minimised until a step gains under 3 meV, or for at most 16 steps (twice, if those still gain over 30), in PBEsol from the ground state's orbitals, and then in each other functional from the last one's. That aims at the state which grows out of the ground state, though where the hole pulls an empty level down, electrons can drift into it. Charges are Bader's, from critic2, and count the hole's own. They're only a rough guide to a shift, since a hole makes its atom's basin swell, and the border between two atoms of one element moves easily. So a species' gain of Bader electrons overstates what the hole draws from the slab, most of all where its atom is bonded to the surface. A bond here is a distance within about 0.4 Å of the sum of two covalent radii. For H that is 0.3 Å, so a line's fragment may be named without an H that bridges to the surface.", "scale": "The calculation gives only differences, so each functional is made to match one measured line of each element, which no shift depends on: Si 2p3/2 at 107.1 eV in SiH4 gas (our estimate from the 107.3 eV that Ozaki et al., 2016 give for Si 2p, which we take for the doublet's centre); N 1s at 405.52 eV in NH3 gas (as given by Jana and Herbert, 2023); C 1s at 290.84 eV in CH4 gas (as given by Wang and Chong, 2025); Ga 2p3/2 at 1116.4 eV from the Fermi level in gallium (as given by the X-Ray Data Booklet), with HSE06 made to match r²SCAN on GaMe3 gas instead. ", "known_errors": "Our lab check was on OH, water and small molecules on oxides, half of them on TiO₂. r²SCAN missed 14 measured shifts between two lines of one element in one sample by 0.30 eV on average, or 11% of their mean size (HSE06 by 0.31 eV and PBEsol by 0.29 eV), and by 1.1 at most, and had the right sign in 14 of the 14 of 0.2 eV or more. It missed 4 distances between lines of unlike elements by 0.34 eV on average, or 0.16% (HSE06 by 0.26 eV and PBEsol by 0.53 eV), and by 0.5 at most. That met our own marks. It had no case like this one, with such a species on this sort of substrate, so these values' errors may be larger. The scale of Ga is set in a metallic crystal, and carries over to other materials less well. On such scales r²SCAN's binding energies of gases were off from measurements by -0.1 to +0.1 eV for Sn, -1.2 to -0.3 eV for Ti, -1.1 to -0.3 eV for Cr, +0.3 to +0.4 eV for Fe and +0.2 to +0.9 eV for Co (at most 0.3%), and no other element was tested. A distance between such a line and another element's has that error too, and shifts between like compounds should be surer. On the molecules by which we chose the PAW files, r²SCAN's shifts differed on average from those of all-electron PySCF, whose whole core relaxes, by 0.18 eV for Si (7%; 6 molecules; 0.11 eV in the final-state part alone), 0.04 eV for N (1%; 8 molecules; 0.02 eV in the final-state part alone), 0.05 eV for C (1%; 10 molecules; 0.03 eV in the final-state part alone) and 0.04 eV for Ga (2%; 4 molecules; 0.29 eV in the final-state part alone). In tests on a few insulators and semiconductors, a line moved by 0.03 eV on average and 0.16 at most with the holes twice as far apart, at the same coverage (21 holes, in PBEsol); by 0.03 eV on average and 0.10 at most with a thicker slab (9 holes, in PBEsol); by 0.01 eV on average and 0.08 at most with a finer k-mesh (15 holes, in PBEsol); by 0.03 eV on average and 0.13 at most with a cutoff of 600 eV and exact projectors (9 holes, in r²SCAN). Between our thin slabs of one compound, the distance of the substrate's own lines from each other varies by up to about 0.4 eV (0.7 in SrTiO₃). No shift of a surface species from a free molecule was checked against measurements, and such a one also has the error of the face's vacuum level. The lines are for this coverage, and include the field of the species in the other cells. In three PBEsol tests outside metals, a quarter of the coverage moved a line by 0.14 to 0.37 eV, or 14 to 27% of the species' change to the vacuum level. A line also depends on its structure: bonds 0.02 Å shorter moved one molecule's Hf 4f by 0.22 eV.", "substrate": {"about": "Its own lines are of a hole on one atom near the clean slab's middle, which is only 5 Å under its outermost atoms, moved by their initial-state shifts to the mean of that element's atoms there.", "binding_energy_eV": {"Ga 2p3/2": {"r²SCAN": 1121.56, "HSE06": 1121.52, "PBEsol": 1121.49}, "N 1s": {"r²SCAN": 401.79, "HSE06": 401.79, "PBEsol": 402.08}}, "electronic_permittivity_in_the_slab's_middle_in_r²SCAN": 5.9, "change_of_the_vacuum_level_from_the_clean_face's_in_r²SCAN_eV": -1.07}, "lines": [{"line": "Si 2p3/2", "atom": "Si1", "which_is": "Si in C4H12NSi, bonded to 2 C and N, and to N of the surface", "atoms_like_it_with_itself": 1, "bond_lengths_ang": {"C": [1.86, 1.86], "N": [1.86], "surface N": [1.75]}, "height_over_the_clean_face's_outermost_heavy_atom_ang": 1.8, "binding_energy_eV": {"r²SCAN": 106.41, "HSE06": 106.4, "PBEsol": 106.37}, "shifts": [{"from": "free SiMe3(NMe2)'s Si bonded to N and 3 C", "eV": {"r²SCAN": 0.55, "HSE06": 0.52, "PBEsol": 0.51}, "initial-state_part_in_r²SCAN_eV": 1.96, "final-state_part_in_r²SCAN_eV": -1.41}], "in_r²SCAN": {"bader_charge_without_and_with_the_hole_e": [2.88, 2.24], "species'_gain_of_bader_electrons_with_the_hole": 0.4, "correction_for_the_hole's_images_already_included_eV": 3.54}}, {"line": "N 1s", "atom": "N2", "which_is": "N in C4H12NSi, bonded to 2 C and Si, and to Ga of the surface", "atoms_like_it_with_itself": 1, "bond_lengths_ang": {"C": [1.49, 1.49], "Si": [1.86], "surface Ga": [2.07]}, "height_over_the_clean_face's_outermost_heavy_atom_ang": 1.8, "binding_energy_eV": {"r²SCAN": 404.84, "HSE06": 404.88, "PBEsol": 404.97}, "shifts": [{"from": "the substrate's own line", "eV": {"r²SCAN": 3.05, "HSE06": 3.09, "PBEsol": 2.89}, "initial-state_part_in_r²SCAN_eV": 1.99, "final-state_part_in_r²SCAN_eV": 1.06}, {"from": "free SiMe3(NMe2)'s N bonded to 2 C and Si", "eV": {"r²SCAN": 1.11, "HSE06": 1.12, "PBEsol": 1.08}, "initial-state_part_in_r²SCAN_eV": 2.83, "final-state_part_in_r²SCAN_eV": -1.72}], "in_r²SCAN": {"bader_charge_without_and_with_the_hole_e": [-1.46, -1.3], "species'_gain_of_bader_electrons_with_the_hole": 0.24, "correction_for_the_hole's_images_already_included_eV": 3.52}}, {"line": "C 1s", "atom": "C3", "which_is": "C in CH3, bonded to 3 H, and to Ga of the surface", "atoms_like_it_with_itself": 1, "bond_lengths_ang": {"H": [1.09, 1.09, 1.09], "surface Ga": [1.98]}, "height_over_the_clean_face's_outermost_heavy_atom_ang": 2.0, "binding_energy_eV": {"r²SCAN": 288.6, "HSE06": 288.57, "PBEsol": 288.7}, "shifts": [{"from": "free SiMe3(NMe2)'s C bonded to 3 H and Si", "eV": {"r²SCAN": -1.07, "HSE06": -1.13, "PBEsol": -1.04}, "initial-state_part_in_r²SCAN_eV": 0.7, "final-state_part_in_r²SCAN_eV": -1.77}], "in_r²SCAN": {"bader_charge_without_and_with_the_hole_e": [-0.43, -1.24], "species'_gain_of_bader_electrons_with_the_hole": 0.37, "correction_for_the_hole's_images_already_included_eV": 3.5}}, {"line": "C 1s", "atom": "C4", "which_is": "C in C4H12NSi, bonded to 3 H and N", "atoms_like_it_with_itself": 2, "bond_lengths_ang": {"H": [1.09, 1.09, 1.09], "N": [1.49]}, "height_over_the_clean_face's_outermost_heavy_atom_ang": 2.5, "binding_energy_eV": {"r²SCAN": 291.27, "HSE06": 291.27, "PBEsol": 291.2}, "shifts": [{"from": "free SiMe3(NMe2)'s C bonded to 3 H and N", "eV": {"r²SCAN": 0.11, "HSE06": 0.1, "PBEsol": 0.05}, "initial-state_part_in_r²SCAN_eV": 1.61, "final-state_part_in_r²SCAN_eV": -1.5}], "in_r²SCAN": {"bader_charge_without_and_with_the_hole_e": [0.3, -0.82], "species'_gain_of_bader_electrons_with_the_hole": 0.18, "correction_for_the_hole's_images_already_included_eV": 3.61}}, {"line": "C 1s", "atom": "C5", "which_is": "C in C4H12NSi, bonded to 3 H and Si", "atoms_like_it_with_itself": 2, "bond_lengths_ang": {"H": [1.09, 1.09, 1.09], "Si": [1.86]}, "height_over_the_clean_face's_outermost_heavy_atom_ang": 2.8, "binding_energy_eV": {"r²SCAN": 289.37, "HSE06": 289.35, "PBEsol": 289.41}, "shifts": [{"from": "free SiMe3(NMe2)'s C bonded to 3 H and Si", "eV": {"r²SCAN": -0.31, "HSE06": -0.34, "PBEsol": -0.33}, "initial-state_part_in_r²SCAN_eV": 1.03, "final-state_part_in_r²SCAN_eV": -1.34}], "in_r²SCAN": {"bader_charge_without_and_with_the_hole_e": [-0.81, -1.44], "species'_gain_of_bader_electrons_with_the_hole": 0.18, "correction_for_the_hole's_images_already_included_eV": 3.69}}, {"line": "Ga 2p3/2", "atom": "Ga6", "which_is": "surface Ga bonded to 3 N, and to C of the species", "atoms_like_it_with_itself": 1, "bond_lengths_ang": {"N": [1.97, 1.97, 2.06], "species C": [1.98]}, "height_over_the_clean_face's_outermost_heavy_atom_ang": 0.2, "binding_energy_eV": {"r²SCAN": 1121.95, "HSE06": 1121.91, "PBEsol": 1121.85}, "shifts": [{"from": "the substrate's own line", "eV": {"r²SCAN": 0.38, "HSE06": 0.4, "PBEsol": 0.36}, "initial-state_part_in_r²SCAN_eV": 0.25, "final-state_part_in_r²SCAN_eV": 0.13}], "in_r²SCAN": {"bader_charge_without_and_with_the_hole_e": [1.5, 1.8], "correction_for_the_hole's_images_already_included_eV": 3.27}}, {"line": "N 1s", "atom": "N7", "which_is": "surface N bonded to 3 Ga, and to Si of the species", "atoms_like_it_with_itself": 1, "bond_lengths_ang": {"Ga": [1.99, 2.0, 2.06], "species Si": [1.75]}, "height_over_the_clean_face's_outermost_heavy_atom_ang": 0.2, "binding_energy_eV": {"r²SCAN": 402.38, "HSE06": 402.38, "PBEsol": 402.59}, "shifts": [{"from": "the substrate's own line", "eV": {"r²SCAN": 0.59, "HSE06": 0.6, "PBEsol": 0.51}, "initial-state_part_in_r²SCAN_eV": 0.32, "final-state_part_in_r²SCAN_eV": 0.27}], "in_r²SCAN": {"bader_charge_without_and_with_the_hole_e": [-1.87, -1.5], "correction_for_the_hole's_images_already_included_eV": 3.29}}, {"line": "Ga 2p3/2", "atom": "Ga8", "which_is": "surface Ga bonded to 3 N, and to N of the species", "atoms_like_it_with_itself": 1, "bond_lengths_ang": {"N": [1.84, 1.93, 1.93], "species N": [2.07]}, "height_over_the_clean_face's_outermost_heavy_atom_ang": -0.1, "binding_energy_eV": {"r²SCAN": 1121.74, "HSE06": 1121.71, "PBEsol": 1121.65}, "shifts": [{"from": "the substrate's own line", "eV": {"r²SCAN": 0.18, "HSE06": 0.19, "PBEsol": 0.16}, "initial-state_part_in_r²SCAN_eV": 0.08, "final-state_part_in_r²SCAN_eV": 0.1}], "in_r²SCAN": {"bader_charge_without_and_with_the_hole_e": [1.6, 1.92], "correction_for_the_hole's_images_already_included_eV": 3.24}}], "agreement_of_the_functionals": {"shifts_whose_sign_they_agree_on": 8, "shifts_whose_sign_they_disagree_on": 0, "other_shifts_within_0.1_eV_of_zero_in_one_or_more": 1, "their_mean_span": "0.07 eV, or 9% of the shifts' mean size"}, "clean_face's_top_atoms'_binding_energies_in_r²SCAN_eV": ["N bonded to 3 Ga, 0.0 Å deep: 400.98", "Ga bonded to 3 N, 0.3 Å deep: 1122.21", "Ga bonded to 4 N, 0.8 Å deep: 1121.22", "N bonded to 4 Ga, 0.9 Å deep: 402.21"], "structure": {"about": "In Å, with z along the outward normal. The atoms with lines are numbered, and the rest of the species and the slab's nearest atoms follow.", "cell_ang": [[10.845, 0.0, 0.0], [-4.937, 9.095, 0.0], [0.0, 0.0, 23.0]], "atoms": ["Si1 0.00 0.00 0.00", "N2 -0.93 1.61 -0.01", "C3 1.70 -3.07 0.17", "C4 -0.24 2.74 0.66", "C5 -1.08 -1.17 0.98", "Ga6 1.27 -2.34 -1.62", "N7 0.28 -0.53 -1.64", "Ga8 -1.27 2.32 -1.93", "H -2.03 -1.37 0.49", "H -0.57 -2.13 1.08", "H -1.25 -0.78 1.98", "C 1.56 0.36 0.94", "H 2.17 -0.54 1.01", "H 1.33 0.68 1.96", "H 2.19 1.11 0.46", "H 1.44 -2.45 1.03", "H 2.77 -3.26 0.19", "H 1.20 -4.04 0.27", "C -2.29 1.53 0.58", "H -2.83 0.68 0.17", "H -2.84 2.45 0.35", "H -2.24 1.40 1.66", "H 0.78 2.84 0.29", "H -0.18 2.57 1.74", "H -0.79 3.66 0.46", "N -2.14 3.94 -1.85", "N 0.49 2.42 -2.72", "N -2.30 0.90 -2.73", "N 2.90 -2.10 -2.69", "N 0.18 -3.58 -2.69", "Ga 1.44 0.73 -2.67", "Ga -1.41 -0.81 -2.67", "N -2.48 -2.10 -1.82", "N 3.11 0.92 -1.82", "Ga -4.09 0.89 -2.12", "Ga 1.48 3.92 -2.12", "Ga -1.08 5.27 -2.63", "Ga -3.84 3.78 -2.63", "N -4.95 2.46 -1.82", "Ga 0.15 3.03 -4.59", "Ga -2.63 1.52 -4.59", "Ga 3.96 -0.66 -2.10", "Ga -1.61 -3.68 -2.10", "N 0.62 5.49 -1.82", "N 1.69 0.16 -4.53", "N -1.06 -1.33 -4.53", "Ga 2.61 -1.55 -4.56", "Ga -0.13 -3.04 -4.56"]}, "run_times": ["the ground state of a slab in VASP, in PBEsol and then r²SCAN and then HSE06, with its answer to a field (118 atoms): 3,266 s on 16 vCPUs (AMD EPYC).", "a core hole of a slab in VASP, in PBEsol and then r²SCAN and then HSE06, 8 runs (118 atoms): 782 to 1,420 s each on 16 vCPUs (AMD EPYC, Intel Xeon)."]}